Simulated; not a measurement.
{"formula": "Y3CuSiS7", "space_group": "P6_3", "property": "point defect", "of": {"defect": "N on S's site", "site": ["S", "6c", 0.1072, 0.5835, 0.7375]}, "method": {"name": "HSE06 supercell at one k-point, with the atoms held where r²SCAN left them after a search in PBEsol, and corrected for its size", "program": "VASP 6.6.1, with our DFT code for the band gap and the permittivities, and pydefect 0.10.1 for the correction"}, "notes": ["Charges from +1 to −1 were calculated, in a supercell of 48 atoms whose images lie 9.9 Å apart. There, at one mean-value k-point, away from Γ, VASP relaxed twelve defect structures with PBEsol, and then, with r²SCAN, the best at each charge that the defect held. A relaxation stops, often at its first step in the second functional, once it is predicted to gain under 4 meV more in the first or 8 meV in the second, and that gain is counted. One that runs out of steps may have up to 50 meV left. The size correction (after Kumagai and Oba) uses a static permittivity of 14.5 to 17.0 by axis. Of three sites it is on the one that is lowest at a charge of −1, by 0.06 and 0.84 eV in PBEsol. Its other charges were started only there, and on another site its levels may differ.", "Only the nearest neighbours are listed, so longer bonds may be left out.", "The remaining notes are on the crystal's structure and ground state.", "r²SCAN puts Cu's and Ag's filled d levels too high, so such a compound's gap is typically 0.6 to 1.1 eV too narrow, and can close."], "caution": "Some of these results are doubtful; see the notes after them.", "values": {"host_band_gap_eV": 2.75, "stable_charges": [1, -1], "transition_levels": [{"charges": "+1/-1", "above_valence_band_eV": 0.59, "below_conduction_band_eV": 2.16}]}, "structure": {"cell": {"a": 9.887, "c": 5.704}, "sites": [["Y", "6c", 0.1291, 0.3574, 0], ["Cu", "2a", 0, 0, 0.4558], ["Si", "2b", "1/3", "2/3", 0.5892], ["S", "2b", "1/3", "2/3", 0.2209], ["S", "6c", 0.0941, 0.2565, 0.4713], ["S", "6c", 0.1072, 0.5835, 0.7375]], "relaxed_in": "r²SCAN", "starting_structure": "a calculated one from the Materials Project"}, "ground_state": {"method": "r²SCAN", "program": "our DFT code", "energy_above_hull_meV_per_atom": 0, "magnetic_order": "none"}, "notes_on_the_results": {"notes": ["VASP then ran HSE06 on three of the defect's structures and on the perfect cell, with the atoms held. Those are the states that were stable in r²SCAN or might become so, and the hybrid hasn't tested any other charge. The valence-band top is the perfect cell's highest level, moved by r²SCAN's step from its k-point to the true top, and the gap of 2.7 eV is HSE06's by our DFT code.", "As the Fermi level rises through the gap, the defect's charge goes from +1 to −1. (+1/−1) lies 0.59 eV above the valence-band top and 2.16 eV below the conduction-band bottom. It takes more than one electron at once (negative U), and there the charge 0 lies 0.30 eV higher.", "Counting from the valence-band top, the study from r²SCAN's energies, in the same gap, has (+1/−1) at 0.52 eV.", "At a charge of −1, it has 1 Si at 1.70 Å and 3 Y at 2.23 to 2.74 Å, where S had 1 Si at 2.13 Å and 3 Y at 2.79 to 3.00 Å, and one Y atom has moved 1.0 Å towards the defect's site. At a charge of +1, it has 1 Si at 1.78 Å, 1 S at 1.80 Å and 2 Y at 2.51 Å, where S had 1 Si at 2.13 Å and 3 Y at 2.79 to 3.00 Å (of which 1 Y is now 4.21 Å away), and lies 1.3 Å off the site.", "HSE06 often makes so wide a gap too narrow, by a few tenths of an eV or, in the widest, by over 2 eV, so levels may lie further from one edge or both than is given, and one just inside the true gap may be missed."], "on_the_method": {"known_error": "Only two deep acceptors' levels were checked, which were 0.06 and 0.13 eV deeper than measured."}}, "run_times": {"this_property": ["Our DFT code, r²SCAN single point (24 atoms, 36 k-points): 24 s on 4 vCPUs (Intel Xeon).", "Our DFT code, HSE06 single point with band energies (24 atoms, 36 k-points, bands at 2 k-points): 3.7 min on 16 vCPUs (Intel Xeon).", "Our DFT code, r²SCAN single point with band energies (24 atoms, 45 k-points, bands at 4 k-points): 35 s on 4 vCPUs (Intel Xeon).", "Our DFT code, r²SCAN DFPT Γ-point phonons, permittivity and Born charges with their ground state (24 atoms, 45 k-points, further k-points of its own for the field's response): 1.9 min on 16 vCPUs (AMD EPYC).", "pydefect, finite-size charge corrections, 26 runs: 1 to 5 s each on 4 vCPUs (AMD EPYC), summing to 85 s.", "Its runs, timed or not, include those on the perfect crystal, and the semilocal search for the defect's structures."]}}